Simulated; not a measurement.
{"formula": "Pd5B2", "space_group": "C2/c", "property": "vacancy", "of": {"defect": "Pd vacancy", "site": ["Pd", "8f", 0.2121, 0.0708, 0.3149], "charge": 0}, "method": {"name": "r²SCAN supercell, relaxed in a fixed cell", "program": "dft", "known_error": "In 25 pure metals the vacancy's energy was 0.3 eV from the measured one on average and up to 1.1 eV off; no alloy or metallic compound was checked, and of magnetic compounds only two oxides, whose O vacancies were 0.3 and 0.9 eV too high."}, "notes": ["It is in a supercell of 84 atoms that repeats every 10.9 Å.", "In the compound the chemical potential of Pd is at most its element's, and wherever it is lower, the vacancy costs less by as much.", "An element's sites are numbered in the order in which the structure lists them."], "values": {"formation_energy_with_its_atom_put_in_its_element_eV": 1.61, "the_same_with_no_atom_moved_eV": 1.91, "element_as": "fcc Pd (space group Fm-3m, ferromagnetic in r²SCAN, unlike the real metal; the moments lower it by about 10 meV per atom)", "change_of_net_moment_muB": 0.0}, "structure": {"cell": {"a": 12.866, "b": 4.96, "c": 5.492, "beta": 97.11}, "sites": [["Pd", "4e", 0, 0.0689, 0.25], ["Pd", "8f", 0.0962, 0.4089, 0.9193], ["Pd", "8f", 0.2121, 0.0708, 0.3149], ["B", "8f", 0.1144, 0.2014, 0.5782]], "relaxed_in": "r²SCAN", "starting_structure": "a measured one from the Crystallography Open Database"}, "ground_state": {"method": "r²SCAN", "program": "dft", "energy_above_hull_meV_per_atom": 8, "magnetic_order": "none"}, "notes_on_the_results": {"notes": ["Of the sites that DFT relaxed, the cheapest is Pd3.", "Relaxing moves the nearest atoms: 3 B by 0.05 Å outwards on average.", "A learned potential (PET-OMat) gave DFT its first guesses, and found no other low minimum by pushing the atoms around this vacancy. Also relaxed: Pd1, 0.07 eV higher (its largest move is Pd's 0.23 Å); Pd2, 0.08 eV higher (its largest move is Pd's 0.11 Å)."]}, "run_times": {"this_property": ["The learned potential PET-OMat, relaxations of a supercell with a vacancy (83 atoms, 3 defect positions): 63 s on 16 vCPUs (Intel Xeon).", "r²SCAN relaxation in a fixed cell, 4 runs (16 k-points, 4 steps): from 1.8 min to 2.3 min (both of those: 83 atoms) on 16 vCPUs (AMD EPYC), summing to 8.1 min.", "r²SCAN single point, 12 runs (83 atoms): from 72 s (16 k-points) to 11 min (150 k-points) on 16 vCPUs (AMD EPYC), summing to 48 min.", "r²SCAN single point, 2 runs (14 atoms): 10 s (96 k-points) and 62 s (900 k-points) on 4 vCPUs (Intel Xeon 6975P-C).", "Together these used 15 vCPU-hours.", "Its runs, timed or not, include those on the perfect crystal, but not any shared ones behind its element's energy."]}}